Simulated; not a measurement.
{"material": "Al₃Sc(111) on TiC(001) (rock salt structure)", "family": "metal films on conducting carbides and nitrides", "design": {"metal": "Al3Sc(111)", "substrate": "TiC(001)"}, "interface": "Al₃Sc(111) on TiC(001) (rock salt structure)", "metal_structure": "L1₂", "model": "A clean film on a clean face, at 0 K. It is strained to a common cell with at least six of its atoms to a layer, and never to a smaller one or a multiple of that, even where the two lattices match, so it usually meets the face at many different sites. The work of adhesion is the work to part them, or twice the metal's surface energy if that is less. The contact angle follows from it by the Young–Dupré equation.", "method": "r²SCAN+rVV10 with PAW at 450 eV, in the DFT code. The learned potential PET-MAD searched for the face's reconstruction and the film's placing, and DFT relaxed the lowest that it found, with the ceramic's lower half held and the film's outer layers rigid. There is no dipole correction. Each material's crystal and surface energy, and an insulator's band edges, were calculated once beforehand, and aren't among this design's timed runs.", "check_against_measurements": {"summary": "The work of adhesion was compared with published wetting, mostly read at second hand (Samsonov 1980, Xiao 1996, Nicholas 1998, Frage 2002, and others). Nearly all is of liquid drops, whose works were divided by 0.78, the median ratio of the liquids' measured tensions to the calculated surface energies. Only six pairs on these crystals were scored, too few for a verdict. Changes between Ag, Cu, Co and Ni on TiN were 0.89 J/m² off, against 1.68 for predicting none. The one change of substrate was 2.7 J/m² off, against a single doubtful angle for Co on ZrN, so the least change is supported only for a change of metal. On TiN and TiC, Ag, Cu, Co and Sn came out 0.5 to 1.2 J/m² too high. Pairs that reacted in the laboratory or were disputed were left out, though some are allowed here, such as Co on TiC. The angle was not scored, and the height is unchecked. Those six are all on the rock salt structure. Two that were found later, Cu on Mo₂C and Ag on Ti₂SnC, were missed by 0.1 and 0.2 J/m². The second was calculated to wet fully, so its value is just twice silver's surface energy. The other structures are unchecked, as are films of Sb, Bi and compounds.", "properties": {"work of adhesion": {"bar": "missed, with an error in a change of 1.30 J/m² where at most 0.45 was allowed, on 4 independent changes where 8 were needed", "least_change_taken_as_resolved": "1.5 J/m²"}}}, "known_limit": "The work to part is the strained film's, while the metal's surface energy is the unstrained one. The contact angle, the cap on the work of adhesion and any interface energy therefore mix the two, and may be biased where the strain changes the film's area by over 5%, as it does in this cell. The size of that bias wasn't calculated.", "warnings": ["The film is perfectly ordered, and none of its elements is let gather at a face. Its contact angle is only formal."], "caution": "Some of these results are doubtful; see the notes after them.", "work_of_adhesion_J_per_m2": 2.32, "work_to_part_J_per_m2": 2.32, "work_to_part_before_sides_relax_J_per_m2": 3.01, "work_to_part_by_PET_MAD_J_per_m2": 2.12, "given_back_as_sides_relax_J_per_m2": {"film": 0.5, "ceramic": 0.19}, "contact_angle_degrees": 57, "metal_surface_energy_J_per_m2": 1.5, "ceramic_surface_energy_mean_of_both_faces_J_per_m2": 2.1, "first_layer_above_highest_ceramic_atom_angstrom": 1.82, "first_layer_to_nearest_ceramic_atom": {"Al–C": {"least_angstrom": 2.0, "mean_angstrom": 2.41, "film_atoms": 9, "film_atoms_near_the_least": 7, "near_means_within_angstrom": 0.35}, "Al–Ti": {"least_angstrom": 2.63, "mean_angstrom": 2.81, "film_atoms": 9, "film_atoms_near_the_least": 8, "near_means_within_angstrom": 0.35}, "Sc–C": {"least_angstrom": 2.28, "mean_angstrom": 2.33, "film_atoms": 3, "film_atoms_near_the_least": 3, "near_means_within_angstrom": 0.35}, "Sc–Ti": {"least_angstrom": 2.98, "mean_angstrom": 3.04, "film_atoms": 3, "film_atoms_near_the_least": 3, "near_means_within_angstrom": 0.35}}, "in_the_top_angstrom_of_a_cell_of_the_bare_face": "1 C and 1 Ti", "area_angstrom2": 93.3, "film_principal_strains": [0.0592, 0.0192], "angle_as_laid_between_film_shortest_in_plane_bond_and_face_shortest_repeat_degrees": 0.0, "k_mesh": [4, 2, 1], "crystals": ["Al₃Sc is indexed in Pm-3m, with a = 4.079 Å, as DFT relaxed it. It started from the Materials Project's entry mp-2121, which PET-MAD relaxed first."], "structure_relaxed_by_PET_MAD": {"cell_angstrom": [[-6.111, 0.0, 0.0], [-3.055, -15.277, 0.0], [0.0, 0.0, 26.906]], "elements": ["C", "C", "C", "C", "C", "C", "C", "C", "C", "C", "Ti", "Ti", "Ti", "Ti", "Ti", "Ti", "Ti", "Ti", "Ti", "Ti", "C", "C", "C", "C", "C", "C", "C", "C", "C", "C", "Ti", "Ti", "Ti", "Ti", "Ti", "Ti", "Ti", "Ti", "Ti", "Ti", "C", "C", "C", "C", "C", "C", "C", "C", "C", "C", "Ti", "Ti", "Ti", "Ti", "Ti", "Ti", "Ti", "Ti", "Ti", "Ti", "C", "C", "C", "C", "C", "C", "C", "C", "C", "C", "Ti", "Ti", "Ti", "Ti", "Ti", "Ti", "Ti", "Ti", "Ti", "Ti", "Al", "Al", "Al", "Al", "Al", "Al", "Al", "Al", "Al", "Sc", "Sc", "Sc", "Al", "Al", "Al", "Al", "Al", "Al", "Al", "Al", "Al", "Sc", "Sc", "Sc", "Al", "Al", "Al", "Al", "Al", "Al", "Al", "Al", "Al", "Sc", "Sc", "Sc", "Al", "Al", "Al", "Al", "Al", "Al", "Al", "Al", "Al", "Sc", "Sc", "Sc"], "positions_angstrom": [[-4.583, -10.695, 5.5], [-4.583, -7.639, 5.5], [-4.583, -4.584, 5.5], [-4.583, -1.529, 5.5], [-7.638, -10.695, 5.5], [-7.638, -7.639, 5.5], [-1.527, -4.584, 5.5], [-1.527, -1.529, 5.5], [-4.583, -13.75, 5.5], [-7.638, -13.75, 5.5], [-6.11, -12.222, 5.599], [-6.11, -9.166, 5.599], [-6.11, -6.111, 5.599], [-6.11, -3.056, 5.599], [-3.055, -12.222, 5.599], [-3.055, -9.166, 5.599], [-3.055, -6.111, 5.599], [-3.055, -3.056, 5.599], [-3.055, -0.0, 5.599], [-6.11, -0.0, 5.599], [-6.111, -12.221, 7.687], [-6.111, -9.166, 7.687], [-6.111, -6.111, 7.687], [-6.111, -3.055, 7.687], [-3.055, -12.221, 7.687], [-3.055, -9.166, 7.687], [-3.055, -6.111, 7.687], [-3.055, -3.055, 7.687], [-3.055, 0.0, 7.687], [0.0, 0.0, 7.687], [-4.583, -10.694, 7.687], [-4.583, -7.638, 7.687], [-4.583, -4.583, 7.687], [-4.583, -1.528, 7.687], [-7.638, -10.694, 7.687], [-1.528, -7.638, 7.687], [-1.528, -4.583, 7.687], [-1.528, -1.528, 7.687], [-4.583, -13.749, 7.687], [-7.638, -13.749, 7.687], [-4.576, -10.716, 9.854], [-4.588, -7.646, 9.895], [-4.581, -4.581, 9.851], [-4.58, -1.521, 9.845], [-7.648, -10.717, 9.856], [-1.526, -7.646, 9.896], [-1.526, -4.581, 9.85], [-1.524, -1.521, 9.847], [-4.572, -13.737, 9.85], [-7.648, -13.736, 9.852], [-6.111, -12.231, 9.846], [-6.113, -9.167, 9.851], [-6.111, -6.116, 9.867], [-6.106, -3.045, 9.835], [-3.056, -12.219, 9.745], [-3.057, -9.165, 9.863], [-3.056, -6.122, 9.854], [-3.051, -3.046, 9.828], [-3.053, 0.007, 9.818], [0.001, 0.013, 9.829], [-6.11, -12.256, 12.181], [-6.117, -9.238, 12.069], [-6.114, -6.065, 12.109], [-6.102, -3.01, 12.04], [-3.065, -12.18, 12.68], [-3.06, -9.193, 12.097], [-3.059, -6.095, 12.011], [-3.048, -3.026, 12.01], [-6.109, -15.257, 12.073], [-3.053, -15.261, 12.016], [-4.598, -10.702, 11.902], [-4.584, -7.636, 12.009], [-4.573, -4.54, 11.902], [-4.565, -1.502, 11.902], [-7.632, -10.703, 11.904], [-7.646, -7.636, 12.01], [-1.531, -4.542, 11.899], [-1.529, -1.503, 11.908], [-4.591, -13.8, 11.906], [-7.628, -13.798, 11.908], [-6.122, -9.955, 14.087], [-3.077, -5.839, 14.01], [-3.072, -15.091, 14.067], [-1.38, -7.773, 14.841], [-6.05, -2.654, 14.014], [-4.671, -12.404, 14.145], [-4.781, -7.765, 14.841], [-3.0, -3.06, 14.029], [-7.62, -12.418, 14.174], [-3.076, -9.974, 14.348], [-6.15, -5.454, 14.342], [-6.13, -15.171, 14.339], [-3.085, -11.878, 16.628], [-6.142, -6.695, 16.867], [-3.102, -1.718, 16.619], [-4.565, -9.407, 16.82], [-1.561, -4.198, 16.598], [-7.694, -14.394, 16.638], [-1.61, -9.407, 16.824], [-4.624, -4.185, 16.57], [-4.594, -14.386, 16.639], [-6.142, -11.903, 16.656], [-3.088, -6.752, 16.813], [-0.057, -1.61, 16.65], [-3.094, -8.511, 19.051], [-6.15, -3.418, 19.051], [-6.15, -13.603, 19.051], [-7.677, -11.057, 19.051], [-4.622, -5.964, 19.051], [-4.622, -16.149, 19.051], [-4.622, -11.057, 19.051], [-1.567, -5.964, 19.051], [-7.677, -16.149, 19.051], [-6.15, -8.511, 19.051], [-3.094, -3.418, 19.051], [-3.094, -13.603, 19.051], [-6.15, -10.208, 21.406], [-3.094, -5.116, 21.406], [-3.094, -15.3, 21.406], [-1.567, -7.662, 21.406], [-4.622, -2.57, 21.406], [-4.622, -12.754, 21.406], [-4.622, -7.662, 21.406], [-1.567, -2.57, 21.406], [-7.677, -12.754, 21.406], [-3.094, -10.208, 21.406], [-6.15, -5.116, 21.406], [-6.15, -15.3, 21.406]]}, "structure_relaxed_by_DFT": {"cell_angstrom": [[-6.111, 0.0, 0.0], [-3.055, -15.277, 0.0], [0.0, 0.0, 26.906]], "elements": ["C", "C", "C", "C", "C", "C", "C", "C", "C", "C", "Ti", "Ti", "Ti", "Ti", "Ti", "Ti", "Ti", "Ti", "Ti", "Ti", "C", "C", "C", "C", "C", "C", "C", "C", "C", "C", "Ti", "Ti", "Ti", "Ti", "Ti", "Ti", "Ti", "Ti", "Ti", "Ti", "C", "C", "C", "C", "C", "C", "C", "C", "C", "C", "Ti", "Ti", "Ti", "Ti", "Ti", "Ti", "Ti", "Ti", "Ti", "Ti", "C", "C", "C", "C", "C", "C", "C", "C", "C", "C", "Ti", "Ti", "Ti", "Ti", "Ti", "Ti", "Ti", "Ti", "Ti", "Ti", "Al", "Al", "Al", "Al", "Al", "Al", "Al", "Al", "Al", "Sc", "Sc", "Sc", "Al", "Al", "Al", "Al", "Al", "Al", "Al", "Al", "Al", "Sc", "Sc", "Sc", "Al", "Al", "Al", "Al", "Al", "Al", "Al", "Al", "Al", "Sc", "Sc", "Sc", "Al", "Al", "Al", "Al", "Al", "Al", "Al", "Al", "Al", "Sc", "Sc", "Sc"], "positions_angstrom": [[-4.583, -10.695, 5.5], [-4.583, -7.639, 5.5], [-4.583, -4.584, 5.5], [-4.583, -1.529, 5.5], [-7.638, -10.695, 5.5], [-7.638, -7.639, 5.5], [-1.527, -4.584, 5.5], [-1.527, -1.529, 5.5], [-4.583, -13.75, 5.5], [-7.638, -13.75, 5.5], [-6.11, -12.222, 5.599], [-6.11, -9.166, 5.599], [-6.11, -6.111, 5.599], [-6.11, -3.056, 5.599], [-3.055, -12.222, 5.599], [-3.055, -9.166, 5.599], [-3.055, -6.111, 5.599], [-3.055, -3.056, 5.599], [-3.055, -0.0, 5.599], [-6.11, -0.0, 5.599], [-6.111, -12.221, 7.687], [-6.111, -9.166, 7.687], [-6.111, -6.111, 7.687], [-6.111, -3.055, 7.687], [-3.055, -12.221, 7.687], [-3.055, -9.166, 7.687], [-3.055, -6.111, 7.687], [-3.055, -3.055, 7.687], [-3.055, 0.0, 7.687], [0.0, 0.0, 7.687], [-4.583, -10.694, 7.687], [-4.583, -7.638, 7.687], [-4.583, -4.583, 7.687], [-4.583, -1.528, 7.687], [-7.638, -10.694, 7.687], [-1.528, -7.638, 7.687], [-1.528, -4.583, 7.687], [-1.528, -1.528, 7.687], [-4.583, -13.749, 7.687], [-7.638, -13.749, 7.687], [-4.578, -10.708, 9.847], [-4.587, -7.644, 9.881], [-4.584, -4.579, 9.851], [-4.577, -1.524, 9.839], [-7.646, -10.708, 9.848], [-1.526, -7.644, 9.882], [-1.524, -4.58, 9.848], [-1.525, -1.525, 9.843], [-4.576, -13.741, 9.843], [-7.643, -13.741, 9.843], [-6.11, -12.234, 9.811], [-6.112, -9.16, 9.834], [-6.111, -6.119, 9.842], [-6.106, -3.051, 9.809], [-3.056, -12.223, 9.77], [-3.057, -9.168, 9.837], [-3.055, -6.125, 9.84], [-3.051, -3.048, 9.807], [-3.052, 0.0, 9.802], [0.002, 0.006, 9.811], [-6.11, -12.256, 12.173], [-6.115, -9.23, 12.06], [-6.112, -6.072, 12.107], [-6.1, -3.02, 12.054], [-3.058, -12.214, 12.446], [-3.06, -9.196, 12.107], [-3.059, -6.106, 12.021], [-3.04, -3.037, 12.025], [-6.107, -15.275, 12.054], [-3.052, -15.271, 12.016], [-4.596, -10.71, 11.894], [-4.586, -7.647, 11.991], [-4.571, -4.554, 11.899], [-4.558, -1.502, 11.89], [-7.634, -10.712, 11.894], [-7.641, -7.648, 11.994], [-1.535, -4.556, 11.894], [-1.527, -1.506, 11.898], [-4.587, -13.797, 11.903], [-7.632, -13.794, 11.902], [-6.128, -9.956, 14.075], [-3.075, -5.804, 14.011], [-3.07, -15.084, 14.062], [-1.396, -7.76, 14.824], [-5.967, -2.64, 14.011], [-4.648, -12.432, 14.15], [-4.776, -7.754, 14.818], [-2.97, -3.023, 14.067], [-7.65, -12.445, 14.167], [-3.078, -9.979, 14.346], [-6.153, -5.44, 14.342], [-6.134, -15.132, 14.334], [-3.095, -11.868, 16.591], [-6.149, -6.687, 16.874], [-3.121, -1.679, 16.661], [-4.56, -9.373, 16.835], [-1.566, -4.173, 16.657], [-7.664, -14.393, 16.7], [-1.632, -9.375, 16.841], [-4.652, -4.155, 16.632], [-4.65, -14.381, 16.708], [-6.15, -11.855, 16.641], [-3.096, -6.724, 16.792], [-0.078, -1.574, 16.625], [-3.101, -8.472, 19.064], [-6.156, -3.379, 19.064], [-6.156, -13.564, 19.064], [-7.684, -11.018, 19.064], [-4.628, -5.925, 19.064], [-4.628, -16.11, 19.064], [-4.628, -11.018, 19.064], [-1.573, -5.925, 19.064], [-7.684, -16.11, 19.064], [-6.156, -8.472, 19.064], [-3.101, -3.379, 19.064], [-3.101, -13.564, 19.064], [-6.156, -10.169, 21.419], [-3.101, -5.077, 21.419], [-3.101, -15.261, 21.419], [-1.573, -7.623, 21.419], [-4.628, -2.531, 21.419], [-4.628, -12.715, 21.419], [-4.628, -7.623, 21.419], [-1.573, -2.531, 21.419], [-7.684, -12.715, 21.419], [-3.101, -10.169, 21.419], [-6.156, -5.077, 21.419], [-6.156, -15.261, 21.419]]}, "notes_on_the_results": {"warnings": ["The first layer's atoms have moved sideways against one another by 0.6 Å in rms, so that layer has turned or rearranged under the rest of the film, and the results are for that structure. In PET-MAD this placing takes 2.12 J/m² to part, against a median of 2.09 for all 16.", "The ceramic's top, from which the height is taken, is at its highest C, and 0.41 Å above the bare face's. Of the atoms in its outer 1 Å, 2 of 10 C have risen by 0.14 to 0.41 Å. The rest have kept their heights within 0.1 Å."]}, "run_times": ["search of a film's placings with PET-MAD (128 atoms): 89 s on 16 vCPUs (AMD EPYC).", "r²SCAN+rVV10 relaxation of a slab, 5 runs (48 to 128 atoms): 61 to 350 s each on 16 vCPUs (AMD EPYC, Intel Xeon)."]}